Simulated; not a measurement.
{"formula": "KScS2", "space_group": "P6_3/mmc", "property": "refractive index and optical absorption", "method": {"name": "r²SCAN by independent particles, moved to HSE06's gap, without excitons, local fields, phonons or spin–orbit coupling", "program": "dft", "known_error": "In our tests on 54 crystals with direct gaps over 1.2 eV, it missed the refractive index measured below the gap by 3% on average, while Abbe numbers were about a quarter too high, and absorption near the edge was often only half the measured."}, "notes": ["The onsets share the error of HSE06's gap. In our tests on 150 semiconductors to which it gave 1 to 4 eV, HSE06 missed the measured gap by 0.3 eV on average, and was up to about 1 eV too narrow in ionic ones.", "The remaining notes are on the crystal's structure and ground state.", "The gap in r²SCAN is typically 20 to 30% too narrow, by our tests."], "values": {"refractive_index_at_long_wavelengths": 2.25, "electronic_permittivity": 5.05, "refractive_index_at_589_nm": 2.37, "refractive_index_at_589_nm_by_polarisation": {"across c": 2.43, "along c": 2.25}, "birefringence_at_long_wavelengths": 0.136, "birefringence_at_589_nm": 0.181, "abbe_number": 13, "onset_of_direct_absorption_at_1_per_μm_eV": 3.7, "onset_above_band_gap_eV": 0.85, "onset_of_direct_absorption_at_10_per_μm_eV": 3.73, "direct_absorption_at_589_nm_per_μm": 0, "efficiency_of_an_ideal_solar_cell_0.5_μm_thick_by_direct_absorption_percent": 0.4}, "structure": {"cell": {"a": 3.822, "c": 14.545}, "sites": [["K", "2c", "1/3", "2/3", 0.25], ["Sc", "2a", 0, 0, 0], ["S", "4f", "1/3", "2/3", 0.5964]], "relaxed_in": "r²SCAN", "starting_structure": "a calculated one from the Alexandria database"}, "ground_state": {"method": "r²SCAN", "program": "dft", "energy_above_hull_meV_per_atom": 0, "magnetic_order": "none"}, "notes_on_the_results": {"notes": ["Every transition is moved up by 0.81 eV, which makes the least direct gap 3.70 eV, as in HSE06. The band gap in HSE06 is 2.85 eV, and without phonons nothing is absorbed between the two.", "The transition across r²SCAN's least direct gap, at Γ, is allowed: its Kane energy 2|p|²/m is 2.01 eV, as a mean over polarisations (3.0 across c and 0.05 along c). Several states lie at each end, and the Kane energy is summed over those at one end.", "The polarisations' onsets lie close together: their spread, from where one reaches 1 per μm to where all do, is 0.02 eV.", "Up to 11 eV, the mean ε₂, smoothed by 0.1 eV, has peaks of 8.1 at 4.2 eV, 8.7 at 5.9 eV and 4.8 at 9.3 eV.", "Sunlight (AM1.5G) offers 2.8 mA/cm² above the band gap of 2.85 eV, of which a film 500 nm thick on a mirror, with no reflection at its front, absorbs 0.2 by direct transitions. With only the radiative loss of a perfect absorber with that gap, a film's efficiency would be 0.4%. With so indirect a gap a real film also absorbs with a phonon's help, as silicon does, and could be far more efficient."]}, "run_times": {"this_property": ["HSE06 single point with band energies (8 atoms, 72 k-points, bands at 1 k-point): 14 s on 16 vCPUs (Intel Xeon).", "r²SCAN single point with independent-particle optics (8 atoms, 128 k-points, 77 bands, k·p interpolation between the k-points): 25 s on 4 vCPUs (Intel Xeon).", "r²SCAN single point with independent-particle optics (8 atoms, 128 k-points, 1 k-point for the optics, 26 empty bands): 9 s on 4 vCPUs (Intel Xeon).", "Together these used 6.0 vCPU-minutes."]}}